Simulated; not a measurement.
{"material": "amorphous SiO₂/largely crystalline HfO₂ with an oxide layer of 75% Ti and 25% Hg", "family": "dipole layers between amorphous silica and largely crystalline hafnia", "design": {"dopant": "Ti", "codopant": "Hg", "share": 25}, "added_cations_1e14_per_cm2": {"Hg": 1.81, "Ti": 5.44}, "method": "Learned potentials made this structure. NEP89 quenched the two films, and PET-MAD relaxed them, and then, with every mass set to 25 u, melted the middle of the stack at 5000 K, held it at 3200 K for 4.5 ps, cooled it to 1400 K in 9 ps and then to 100 K, and relaxed it. r²SCAN at 500 eV (PAW, Γ point, dipole correction) then relaxed it for up to 12 steps, towards 0.12 eV/Å. Atoms tagged 0 stayed where the potentials put them, and those tagged 2 moved as one body. The undoped stacks' and crystalline oxides' values were calculated beforehand in the DFT code, with the same PAW files. A threshold shift is the vacuum step of a blank, which is the same stack with a layer of HfO₂, less this stack's.", "check_against_measurements": "This method missed its check: for six elements, differences between mean shifts were 0.32 V off, where 0.25 was allowed and predicting no change gives 0.44. That supports a large change's direction, and not its size. The other quantities are unchecked. No measured shift was compared for Hg. Measured with Ti alone, in other stacks: about +0.25 V for 1 nm of its oxide (Maeng et al., Applied Physics Letters 96, 082905, 2010).", "limits": "There is no silicon channel, gate metal or fixed charge, and the layer was put at the interface by hand. The potentials have no explicit long-range electrostatics. PET-MAD's energies favour large dipoles more than r²SCAN's do, so it probably exaggerates differences between layers. The slab's free faces can set its gap. The melt's height is fixed by an assumed volume for each oxide, which the added thickness mostly repeats.", "note": "This is one small glass. Its step scatters from glass to glass by 0.6 to 1.2 V, depending on the layer, so only the mean of many is a prediction. A state's shares are as the DFT code divides it among the atoms, and another division would give other shares.", "zero_of_the_shifts": "The blank only adds HfO₂ to HfO₂, which should shift nothing, yet its vacuum step lies 0.26 ± 0.05 V from that of the stack with no layer, for an unknown cause. So the zero of these shifts is unsure by about that much, and those from the blank were mostly more negative than the measured ones.", "threshold_shift_of_all_cells_V": {"mean": -0.39, "standard_error": 0.068, "cells": 112, "mean_from_the_stack_with_no_layer": -0.12}, "r2SCAN": {"vacuum_step_hafnia_less_silica_eV": -2.054, "slab_gap_eV": 3.27, "highest_filled_state_shares": {"Si": 0.02, "O": 0.89, "Hf": 0.0, "Ti": 0.01, "Hg": 0.07}, "lowest_empty_state_shares": {"Si": 0.0, "O": 0.19, "Hf": 0.02, "Ti": 0.77, "Hg": 0.0}, "threshold_shift_V": 0.259, "largest_force_left_eV_per_angstrom": 0.117, "dopants": {"Hg": {"effective_coordination_number": 2.14, "oxygen_bond_angstrom": 2.007, "share_of_its_oxygens_on_Si": 0.5, "share_of_its_oxygens_on_Hf": 0.25}, "Ti": {"effective_coordination_number": 4.02, "oxygen_bond_angstrom": 1.839, "share_of_its_oxygens_on_Si": 0.41, "share_of_its_oxygens_on_Hf": 0.41}}, "Si_O_Si_bridges": 42, "oxygens_on_one_Si": 12, "O_O_bonds": 0}, "structure_from_the_learned_potentials": {"cell_angstrom": [10.5, 10.5, 29.0], "elements": "Si O O Si O O Si O O O O O O O O O O O Si Si O Si O O O O Si Si O O Si O O Si Si O Si O Si Si O O O O Si Si O O O O O O O Si Si O O O Si Si Si O O Si O O O Si O O O Si O O O O Hf O O O O Hf O O O O Hf O O O O O O Hf O Hf O O Hf O O O O Hf Hf Hf Hf Hf O Hf Hf Hf Hf O Hf Hf Hf O Hf O O O O Hf O Hf O O O O O O O O O O Hf O O Hf O Hf O O O O Ti Ti O Hg O Ti O Ti O O O O O O O O Ti O Hg Ti", "tags": "0010011010001101100100001001101110110010011110000110110111001001011101011112112111121122221212222122122211212111212211221112211122121222112221121111111111111111111111", "positions_angstrom": [[9.808, 4.388, 6.083], [6.827, 3.411, 7.876], [8.12, 2.711, 17.907], [0.954, 9.727, 6.53], [6.502, 7.398, 5.534], [4.862, 6.678, 10.005], [2.99, 4.497, 9.272], [2.878, 5.903, 8.438], [8.573, 7.544, 9.873], [0.759, 0.532, 5.544], [5.803, 4.938, 6.086], [9.678, 7.114, 7.538], [6.894, 7.829, 13.184], [5.677, 1.701, 9.686], [9.866, 4.404, 7.697], [3.052, 8.374, 9.218], [9.303, 9.461, 13.571], [4.779, 7.23, 7.371], [6.358, 0.833, 6.518], [9.778, 7.87, 13.672], [8.28, 4.0, 5.688], [10.03, 7.358, 5.975], [0.396, 3.266, 5.59], [7.738, 0.859, 7.417], [6.39, 3.88, 10.594], [0.888, 8.255, 5.849], [6.811, 3.658, 6.28], [9.942, 7.043, 10.634], [4.926, 9.923, 10.594], [4.859, 0.7, 7.234], [10.477, 4.255, 9.175], [2.918, 7.281, 11.625], [7.556, 4.777, 12.729], [3.263, 0.778, 7.668], [5.818, 3.238, 9.184], [3.291, 4.79, 10.857], [3.914, 7.117, 8.714], [10.159, 9.804, 7.552], [7.085, 3.371, 12.025], [6.037, 6.415, 6.729], [4.265, 3.652, 8.695], [8.896, 9.422, 16.059], [8.206, 2.211, 11.741], [1.545, 3.802, 9.132], [4.055, 6.139, 11.351], [0.844, 1.93, 6.395], [7.196, 6.24, 7.888], [6.655, 10.052, 5.537], [10.175, 5.834, 5.408], [1.187, 5.718, 17.873], [10.285, 5.563, 10.106], [2.39, 1.992, 6.958], [0.691, 7.957, 10.22], [4.417, 0.917, 10.342], [7.415, 8.677, 5.931], [9.666, 7.189, 12.204], [9.601, 3.148, 9.893], [3.208, 0.89, 9.248], [9.21, 0.554, 8.064], [8.287, 7.394, 8.306], [9.443, 1.817, 10.757], [6.299, 2.237, 5.673], [8.869, 8.301, 5.287], [2.202, 8.342, 10.609], [10.222, 1.77, 7.594], [7.545, 0.81, 14.617], [0.298, 1.5, 11.579], [6.301, 1.907, 14.655], [7.6, 8.695, 7.574], [9.084, 0.61, 9.691], [2.43, 9.941, 7.198], [8.956, 0.005, 14.794], [7.849, 0.015, 18.184], [6.192, 5.518, 20.092], [8.246, 7.769, 17.757], [6.226, 8.998, 23.702], [6.35, 3.768, 17.692], [2.542, 0.193, 19.891], [2.728, 9.0, 23.704], [9.772, 5.46, 19.911], [9.65, 7.994, 19.75], [9.642, 9.465, 18.26], [10.124, 1.059, 15.122], [4.472, 6.595, 21.699], [4.355, 8.147, 17.983], [4.517, 0.227, 18.166], [4.471, 2.597, 23.276], [9.724, 6.559, 23.661], [0.974, 9.32, 21.89], [2.724, 3.746, 23.713], [6.382, 6.271, 15.483], [6.222, 1.304, 23.646], [2.725, 7.918, 19.8], [2.725, 10.435, 22.17], [0.967, 1.349, 21.691], [6.226, 10.435, 22.174], [4.47, 1.344, 21.69], [0.759, 7.705, 14.284], [9.726, 10.439, 22.176], [9.726, 9.002, 23.708], [9.677, 2.731, 19.842], [4.475, 9.318, 21.885], [7.975, 1.348, 21.694], [4.476, 7.851, 23.28], [0.916, 1.629, 19.615], [7.966, 1.519, 19.58], [0.972, 2.597, 23.281], [2.786, 4.165, 18.405], [6.219, 3.746, 23.703], [0.93, 6.966, 19.557], [7.94, 6.638, 19.554], [9.604, 4.076, 18.251], [7.977, 7.851, 23.281], [2.726, 9.977, 16.349], [6.223, 5.186, 22.18], [2.723, 5.186, 22.186], [4.535, 6.762, 19.607], [4.619, 5.579, 17.833], [0.975, 7.853, 23.286], [9.722, 1.307, 23.651], [4.933, 1.067, 14.92], [10.064, 3.646, 16.305], [6.181, 2.639, 13.186], [9.724, 5.189, 22.187], [7.978, 6.597, 21.698], [2.758, 9.432, 18.279], [0.407, 0.68, 17.811], [6.189, 0.231, 20.082], [7.975, 4.071, 21.893], [7.979, 9.32, 21.888], [2.832, 5.4, 19.984], [2.725, 6.558, 23.657], [7.846, 5.221, 18.045], [2.72, 1.304, 23.641], [0.974, 4.073, 21.898], [6.228, 6.556, 23.651], [6.1, 9.499, 18.299], [9.745, 0.164, 20.011], [4.47, 4.068, 21.888], [7.973, 2.6, 23.28], [9.722, 3.748, 23.713], [4.508, 1.664, 19.579], [2.758, 2.733, 19.874], [0.97, 6.6, 21.703], [8.765, 7.023, 14.672], [2.227, 2.297, 15.898], [4.841, 6.982, 16.439], [1.981, 0.88, 12.026], [6.404, 3.02, 15.854], [5.962, 8.997, 11.932], [5.015, 5.928, 12.631], [3.153, 0.819, 15.266], [6.144, 8.685, 16.332], [0.474, 2.105, 16.358], [2.098, 9.762, 11.325], [3.621, 1.619, 11.577], [6.26, 2.719, 19.529], [2.213, 0.572, 13.752], [3.488, 6.853, 15.514], [0.945, 8.483, 18.037], [6.297, 7.98, 19.598], [1.047, 3.122, 18.179], [6.599, 6.118, 13.563], [4.383, 3.03, 17.944], [1.054, 6.663, 15.98], [7.741, 7.826, 16.012]]}, "structure_after_r2SCAN": {"cell_angstrom": [10.5, 10.5, 29.0], "elements": "Si O O Si O O Si O O O O O O O O O O O Si Si O Si O O O O Si Si O O Si O O Si Si O Si O Si Si O O O O Si Si O O O O O O O Si Si O O O Si Si Si O O Si O O O Si O O O Si O O O O Hf O O O O Hf O O O O Hf O O O O O O Hf O Hf O O Hf O O O O Hf Hf Hf Hf Hf O Hf Hf Hf Hf O Hf Hf Hf O Hf O O O O Hf O Hf O O O O O O O O O O Hf O O Hf O Hf O O O O Ti Ti O Hg O Ti O Ti O O O O O O O O Ti O Hg Ti", "tags": "0010011010001101100100001001101110110010011110000110110111001001011101011112112111121122221212222122122211212111212211221112211122121222112221121111111111111111111111", "positions_angstrom": [[9.808, 4.388, 6.083], [6.827, 3.411, 7.876], [7.796, 2.529, 17.718], [0.954, 9.727, 6.53], [6.502, 7.398, 5.534], [4.843, 6.654, 10.01], [2.975, 4.482, 9.244], [2.878, 5.903, 8.438], [8.578, 7.534, 9.869], [0.759, 0.532, 5.544], [5.803, 4.938, 6.086], [9.678, 7.114, 7.538], [6.847, 7.767, 13.185], [5.684, 1.692, 9.656], [9.866, 4.404, 7.697], [3.053, 8.372, 9.228], [9.127, 9.387, 13.41], [4.779, 7.23, 7.371], [6.358, 0.833, 6.518], [9.695, 7.831, 13.58], [8.28, 4.0, 5.688], [10.03, 7.358, 5.975], [0.396, 3.266, 5.59], [7.738, 0.859, 7.417], [6.393, 3.871, 10.562], [0.888, 8.255, 5.849], [6.811, 3.658, 6.28], [9.965, 7.041, 10.595], [4.977, 9.914, 10.558], [4.859, 0.7, 7.234], [10.492, 4.248, 9.158], [2.891, 7.256, 11.618], [7.559, 4.684, 12.711], [3.263, 0.778, 7.668], [5.814, 3.229, 9.164], [3.237, 4.763, 10.835], [3.914, 7.117, 8.714], [10.159, 9.804, 7.552], [7.058, 3.31, 11.974], [6.037, 6.415, 6.729], [4.265, 3.652, 8.695], [8.702, 9.359, 15.888], [8.191, 2.16, 11.722], [1.546, 3.761, 9.088], [4.005, 6.103, 11.328], [0.844, 1.93, 6.395], [7.196, 6.24, 7.888], [6.655, 10.052, 5.537], [10.175, 5.834, 5.408], [1.093, 5.599, 17.615], [10.38, 5.598, 10.035], [2.39, 1.992, 6.958], [0.673, 8.037, 10.252], [4.441, 0.903, 10.329], [7.415, 8.677, 5.931], [9.647, 7.072, 12.159], [9.586, 3.191, 9.918], [3.212, 0.879, 9.252], [9.21, 0.554, 8.064], [8.287, 7.394, 8.306], [9.439, 1.826, 10.734], [6.299, 2.237, 5.673], [8.869, 8.301, 5.287], [2.206, 8.355, 10.621], [10.222, 1.77, 7.594], [7.389, 0.76, 14.486], [0.316, 1.516, 11.513], [6.133, 1.842, 14.518], [7.6, 8.695, 7.574], [9.083, 0.618, 9.683], [2.43, 9.941, 7.198], [8.789, -0.062, 14.627], [7.574, -0.179, 17.995], [5.912, 5.313, 19.862], [8.042, 7.606, 17.528], [5.944, 8.786, 23.475], [6.046, 3.646, 17.558], [2.264, -0.002, 19.674], [2.446, 8.789, 23.477], [9.532, 5.275, 19.663], [9.396, 7.81, 19.544], [9.393, 9.308, 18.053], [9.989, 0.963, 14.908], [4.191, 6.383, 21.473], [4.086, 7.965, 17.753], [4.253, 0.06, 17.94], [4.189, 2.386, 23.049], [9.443, 6.347, 23.434], [0.693, 9.108, 21.664], [2.443, 3.534, 23.486], [6.304, 6.151, 15.344], [5.94, 1.093, 23.42], [2.47, 7.727, 19.59], [2.443, 10.223, 21.943], [0.685, 1.138, 21.464], [5.945, 10.224, 21.947], [4.189, 1.133, 21.463], [0.674, 7.805, 14.208], [9.444, 10.227, 21.95], [9.444, 8.791, 23.482], [9.36, 2.534, 19.666], [4.194, 9.106, 21.658], [7.693, 1.137, 21.468], [4.195, 7.64, 23.053], [0.622, 1.462, 19.414], [7.669, 1.327, 19.375], [0.69, 2.385, 23.054], [2.497, 3.95, 18.147], [5.938, 3.534, 23.476], [0.683, 6.778, 19.328], [7.692, 6.481, 19.335], [9.264, 3.866, 18.062], [7.696, 7.64, 23.054], [2.452, 9.909, 16.168], [5.941, 4.974, 21.953], [2.442, 4.975, 21.959], [4.265, 6.55, 19.371], [4.416, 5.406, 17.578], [0.694, 7.642, 23.059], [9.441, 1.095, 23.424], [4.787, 0.965, 14.783], [9.795, 3.488, 16.132], [6.07, 2.576, 13.054], [9.443, 4.977, 21.96], [7.696, 6.386, 21.472], [2.506, 9.255, 18.07], [0.121, 0.558, 17.6], [5.898, 0.028, 19.866], [7.694, 3.86, 21.667], [7.697, 9.108, 21.661], [2.578, 5.186, 19.748], [2.443, 6.346, 23.43], [7.57, 5.068, 17.858], [2.439, 1.092, 23.415], [0.692, 3.861, 21.672], [5.946, 6.344, 23.424], [5.828, 9.325, 18.085], [9.478, -0.028, 19.796], [4.188, 3.857, 21.662], [7.691, 2.388, 23.054], [9.44, 3.536, 23.486], [4.229, 1.483, 19.372], [2.473, 2.529, 19.64], [0.689, 6.388, 21.476], [8.735, 6.932, 14.587], [2.078, 2.298, 15.938], [4.692, 6.846, 16.215], [1.997, 0.919, 11.971], [6.168, 2.976, 15.691], [5.984, 8.965, 11.902], [4.97, 5.836, 12.588], [3.012, 0.824, 15.245], [5.926, 8.552, 16.135], [0.27, 1.997, 16.192], [2.183, 9.763, 11.369], [3.661, 1.616, 11.565], [5.977, 2.535, 19.374], [2.084, 0.722, 13.721], [3.418, 6.763, 15.186], [0.69, 8.328, 17.835], [6.036, 7.776, 19.349], [0.71, 3.01, 18.053], [6.557, 6.017, 13.467], [4.133, 2.848, 17.758], [0.981, 6.606, 15.786], [7.572, 7.738, 15.794]]}, "run_times": ["melt and quench of 2 cells with the learned potential PET-MAD, 64 runs (166 atoms): 3,304 to 5,383 s each on 4 vCPUs (AMD EPYC, Intel Xeon).", "r²SCAN relaxation, 123 runs (166 atoms): 114 to 1,283 s each on 16 vCPUs (AMD EPYC, Intel Xeon).", "HSE06 single point, 4 runs (166 atoms): 434 to 530 s each on 16 vCPUs (AMD EPYC)."]}